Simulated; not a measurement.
{"formula": "Co2As2O7", "space_group": "C2/m", "property": "electric field gradients and quadrupole couplings", "method": {"name": "r²SCAN+U (U = 2.3 eV on Co)", "program": "dft", "known_error": "In our tests on 74 crystals, none a known magnet or with a U, 83 quadrupole couplings lay typically 10% from the measured ones, but small ones can be far off, and in four salts with nearly degenerate d orbitals Fe's Mössbauer splittings were mostly 1.6 to 3 times too large."}, "notes": ["The gradients are for atoms at rest. Vzz is the tensor's principal value of largest size. A coupling is the size of eQVzz/h, for the isotope's tabulated quadrupole moment Q (Stone, IAEA, INDC(NDS)-0833, 2021). A site's number counts its element's sites in the structure's order.", "The gradients are those of the magnetic state, whose order, uneven filling of the orbitals or slight distortion can give a site a gradient or an asymmetry that the structure's symmetry forbids. Where it makes a site's atoms differ, the largest is given. An NQR line leaves out the hyperfine field of that order, which would split it.", "The remaining notes are on the crystal's structure and ground state.", "A real form can lie above another if it is made at high pressure or temperature. DFT can also misrank two forms, as r²SCAN puts rutile above anatase, and hcp Co above bcc.", "In our tests on oxides, the gap in r²SCAN with a U missed measured ones by 0.5 eV on average, and was about as often too wide as too narrow.", "r²SCAN+U can choose the wrong magnetic order, or give one to a crystal that really has none."], "caution": "Some of these results are doubtful; see the notes after them.", "values": {"sites": {"Co": {"Vzz_1e21_V_per_m2": -8.85, "asymmetry": 0.86, "isotope": "59Co", "quadrupole_coupling_size_MHz": 89.9, "highest_NQR_line_MHz": 17.7}, "As": {"Vzz_1e21_V_per_m2": 15.9, "asymmetry": 0.02, "Vzz_axis": "towards a neighbouring O", "isotope": "75As", "quadrupole_coupling_size_MHz": 119, "highest_NQR_line_MHz": 59.6}, "O1": {"Vzz_1e21_V_per_m2": 18.1, "asymmetry": 0.03, "isotope": "17O", "quadrupole_coupling_size_MHz": 11.2, "highest_NQR_line_MHz": 3.35}, "O2": {"Vzz_1e21_V_per_m2": 13.5, "asymmetry": 0.36, "isotope": "17O", "quadrupole_coupling_size_MHz": 8.36, "highest_NQR_line_MHz": 2.45}, "O3": {"Vzz_1e21_V_per_m2": 13.6, "asymmetry": 0.45, "isotope": "17O", "quadrupole_coupling_size_MHz": 8.43, "highest_NQR_line_MHz": 2.44}}}, "structure": {"cell": {"a": 6.603, "b": 8.509, "c": 4.791, "beta": 102.37}, "sites": [["Co", "4g", 0, 0.3079, 0], ["As", "4i", 0.235, 0, 0.4045], ["O", "2c", 0, 0, 0.5], ["O", "4i", 0.399, 0, 0.726], ["O", "8j", 0.2371, 0.1649, 0.2132]], "relaxed_in": "r²SCAN+U (U = 2.3 eV on Co)", "starting_structure": "a calculated one from the Materials Project"}, "ground_state": {"method": "r²SCAN+U", "program": "dft", "energy_above_hull_meV_per_atom": 22, "magnetic_order": "antiferromagnetic"}, "notes_on_the_results": {"notes": ["By Löwdin's projections, As's p orbital along the axis of Vzz holds 0.64 electrons, and the two across it 0.66 each on average. These counts move charge from anions to cations, so they compare only between sites with like neighbours, and to about 0.03 electron. In our tests an imbalance of under 0.2 electron followed the gradient poorly.", "Where the asymmetry is near 1, Vzz's sign and axis say little.", "The remaining notes are on the crystal's structure and ground state.", "Another structure of this formula, a measured one (COD 2104872) in space group P-1, lies 8 meV per atom below the crystal.", "The electrons with a U may settle in several states, and this is the lowest that a search found in this cell."]}, "run_times": {"this_property": ["r²SCAN+U single point with electric field gradients (22 atoms, 144 k-points, spin-polarised): 20 s on 16 vCPUs (AMD EPYC).", "r²SCAN+U single point (22 atoms, 144 k-points, spin-polarised): 27 s on 16 vCPUs (AMD EPYC).", "Together these used 13 vCPU-minutes."]}}